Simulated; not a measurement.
{"formula": "Zr4PdAg", "space_group": "Cmmm", "property": "orbital make-up of the electronic states", "method": {"name": "r²SCAN, with Löwdin's projections of the states", "program": "our DFT code", "known_error": "In our tests on 61 crystals, our DFT code and VASP agreed within 0.05 eV on a centre and 1 point on a share nine times in ten, but another choice of orbitals often changes a share by 10 to 60% of itself, and typically moves a centre by 0.1 eV, or by 0.3 for an early metal's d and 0.7 for a metal's p."}, "notes": ["Our DFT code projects the states on free atoms' orbitals, made orthogonal by Löwdin's method, and our own script averages over energy, so counts and shares are approximate.", "A shell's centre is the mean energy of the middle 80% of its filled states, over all its element's atoms, and its marks are the means around their 10% and 90% points. Its count includes its share of the bonds, so a formally empty shell has one too.", "Energies are from the Fermi level, and states are counted down to −12 eV, or −17 for Zr 4d. A shell may have gaps between its marks, so its centre is a mean and needn't be a level. Weight in a distant band can pull a mark far out, and the centre too.", "Densities of states are of both spins, and are converged to about 5%, except beside narrow peaks and in dips. Those at the Fermi level are averaged over about 0.1 eV, so beside a steep edge they take in its tail.", "The rest of the states lies in shells that aren't named, such as most elements' outer s, or in no orbital, as between the atoms. Most metals' empty p shells aren't projected on, so their neighbours' counts and shares take in part of that weight."], "values": {"filled_shells": {"Zr 4d": {"electrons_per_atom": 3.1, "centre_eV": -1.5, "lower_mark_eV": -4.0, "upper_mark_eV": -0.4}, "Pd 4d": {"electrons_per_atom": 9.3, "centre_eV": -3.35, "lower_mark_eV": -4.0, "upper_mark_eV": -1.9}, "Ag 4d": {"electrons_per_atom": 9.7, "centre_eV": -5.52, "lower_mark_eV": -5.7, "upper_mark_eV": -4.6}}, "states_at_the_fermi_level_per_eV_per_atom": 0.4, "mean_states_per_eV_per_atom_in_ranges_from_the_fermi_level": {"−1.5 to 0 eV": 1.05, "−0.3 to 0 eV": 0.75, "0 to 0.3 eV": 0.36, "0 to 1.5 eV": 0.92}, "shares_at_the_fermi_level_percent": {"Zr 4d": 70, "Pd 4d": 8, "Ag 4d": 1, "the rest": 22}, "states_at_the_fermi_level_per_eV_per_atom_of_its_element": {"Zr 4d": 0.42, "Pd 4d": 0.19, "Ag 4d": 0.024}}, "structure": {"cell": {"a": 4.586, "b": 11.774, "c": 4.591}, "sites": [["Zr", "4i", 0, 0.3407, 0], ["Zr", "4j", 0, 0.1606, 0.5], ["Pd", "2a", 0, 0, 0], ["Ag", "2c", 0.5, 0, 0.5]], "relaxed_in": "r²SCAN", "starting_structure": "a calculated one from the Open Quantum Materials Database"}, "ground_state": {"method": "r²SCAN", "program": "our DFT code", "energy_above_hull_meV_per_atom": 12, "magnetic_order": "none"}, "notes_on_the_results": {"notes": ["Within 1.5 eV of the Fermi level the density of states, per eV and atom and averaged over about 0.1 eV, is highest (1.56) at −0.85 eV. It stays above half of that from −1.33 to −0.18 eV. Within 1.5 eV of the Fermi level it is lowest (0.35) at +0.10 eV.", "The remaining notes are on the crystal's structure and ground state.", "The crystal lies 12 meV per atom above another structure of this formula, one from OQMD in space group P4/mmm."]}, "run_times": {"this_property": ["Our DFT code, r²SCAN single point with density of states (6 atoms, 8×8×8 k-mesh, 3,150-point k-mesh for the density of states): 20 s on 16 vCPUs (AMD EPYC)."]}}